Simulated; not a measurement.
{"formula": "BaSb2Se4", "space_group": "Cc", "property": "orbital make-up of the electronic states", "method": {"name": "r²SCAN+rVV10, with Löwdin's projections of the states", "program": "our DFT code", "known_error": "In our tests on 61 crystals, our DFT code and VASP agreed within 0.05 eV on a centre and 1 point on a share nine times in ten, but another choice of orbitals often changes a share by 10 to 60% of itself, and typically moves a centre by 0.1 eV, or by 0.3 for an early metal's d and 0.7 for a metal's p."}, "notes": ["Our DFT code projects the states on free atoms' orbitals, made orthogonal by Löwdin's method, and our own script averages over energy, so counts and shares are approximate.", "A shell's centre is the mean energy of the middle 80% of its filled states, over all its element's atoms, and its marks are the means around their 10% and 90% points. Its count includes its share of the bonds, so a formally empty shell has one too.", "Energies are from the valence-band top, and states are counted down to −17 eV. A shell may have gaps between its marks, so its centre is a mean and needn't be a level. Weight in a distant band can pull a mark far out, and the centre too.", "The shares of the highest filled and the lowest empty state are means over any states that are degenerate with them. Those within 0.3 eV can differ, since a flatter band nearby can outweigh that state.", "The rest of the states lies in shells that aren't named, such as most elements' outer s, or in no orbital, as between the atoms. Most metals' empty p shells aren't projected on, so their neighbours' counts and shares take in part of that weight.", "The empty d shell of Ba is projected on for the shares, and not for the counts.", "The d shell of Ba is wide enough to take in part of the neighbours' states, so its weight in the filled states can be too high.", "These states are calculated without spin–orbit coupling, which would split Ba 5p, Sb 5p and Se 4p.", "The remaining notes are on the crystal's structure and ground state.", "The gap in r²SCAN+rVV10 is typically 20 to 30% too narrow, by our tests."], "caution": "The crystal's structure or ground state is in some doubt; see the notes after the results.", "structure": {"cell": {"a": 9.149, "b": 14.2, "c": 7.637, "beta": 122.54}, "sites": [["Ba", "4a", 0, 0.1219, 0], ["Sb", "4a", -0.0184, 0.4739, 0.1887], ["Sb", "4a", 0.3086, 0.2501, 0.8432], ["Se", "4a", 0.0803, 0.2942, 0.3114], ["Se", "4a", 0.1497, 0.0911, 0.6759], ["Se", "4a", 0.2191, 0.4863, 0.0775], ["Se", "4a", 0.4159, 0.1871, 0.2125]], "relaxed_in": "r²SCAN+rVV10", "starting_structure": "a calculated one from the Alexandria database"}, "values": {"filled_shells": {"Ba 5p": {"electrons_per_atom": 6.0, "centre_eV": -12.82, "lower_mark_eV": -13.5, "upper_mark_eV": -12.0}, "Sb 5s": {"electrons_per_atom": 1.9, "centre_eV": -8.31, "lower_mark_eV": -13.1, "upper_mark_eV": -1.4}, "Sb 5p": {"electrons_per_atom": 2.5, "centre_eV": null, "lower_mark_eV": null, "upper_mark_eV": -1.6}, "Se 4p": {"electrons_per_atom": 4.7, "centre_eV": -2.13, "lower_mark_eV": -5.1, "upper_mark_eV": -0.6}}, "shares_within_0.3_eV_of_the_valence_band_top_percent": {"Se 4p": 78, "Sb 5s": 11, "Sb 5p": 6, "Ba 5d": 3, "the rest": 2}, "shares_within_0.3_eV_of_the_conduction_band_bottom_percent": {"Sb 5p": 50, "Se 4p": 25, "Ba 5d": 8, "Sb 5s": 2, "the rest": 16}, "shares_of_the_highest_filled_state_percent": {"Se 4p": 81, "Sb 5s": 11, "Sb 5p": 4, "Ba 5d": 3, "the rest": 2}, "shares_of_the_lowest_empty_state_percent": {"Sb 5p": 51, "Se 4p": 20, "Ba 5d": 5, "Sb 5s": 2, "the rest": 22}}, "ground_state": {"method": "r²SCAN+rVV10", "program": "our DFT code", "energy_above_hull_meV_per_atom": 80, "magnetic_order": "none"}, "notes_on_the_results": {"notes": ["Part of Sb 5p lies far down, among the s bands, which pull its lower mark down to −10.7 eV, and can pull its centre too, which comes out at −3.87 eV, so neither is given as a value.", "The highest energy at which Ba 5p holds most of the states is −12.38 eV, with no empty range between that and the next filled states.", "The remaining notes are on the crystal's structure and ground state.", "The crystal's relaxation moved far from the starting structure.", "The crystal lies 80 meV per atom above another structure of this formula, a measured one (COD 7222959) in space group P2_1/c."]}, "run_times": {"this_property": ["Our DFT code, r²SCAN+rVV10 single point with density of states, 2 runs (14 atoms, 4×4×4 k-mesh, 9×9×9 k-mesh for the density of states): 1.7 to 4.8 min each on 16 vCPUs.", "Of these, the runs added for the analysis of the shells (methods run: r²SCAN+rVV10) used 27 vCPU-minutes.", "Of these, the runs added for the analysis of the band edges (methods run: r²SCAN+rVV10) used 78 vCPU-minutes.", "A calculation may also rest on runs that weren't added for it."]}}